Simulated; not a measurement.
{"formula": "Ba2VO(PO4)2", "space_group": "C2/c", "property": "lattice thermal conductivity", "of": {"temperature_K": 600}, "method": {"name": "the phonons' Boltzmann equation with three-phonon, four-phonon and isotope scattering but none by spins, and wave-like tunnelling between branches, on forces from r²SCAN+U", "program": "The DFT code, phono3py 4.13 and FourPhonon 1.3, with our own scripts for the force constants", "known_error": "In our tests near 300 K, some in PBEsol, crystals that were too anharmonic for this method or had imaginary modes came out at 0.3 to 4 times the measured value."}, "notes": ["The forces are those of the ferromagnetic state that was calculated, at 0 K. Heat that the spins carry is left out, and so is their scattering of phonons. That scattering would lower the lattice's part, above all where the spins are disordered. In our test at 300 K, MnF₂, MnO and MnTe, and NiO and Fe₂O₃ with a U, came out at 0.7 to 1.4 times their measured conductivities, but Cr₂O₃ at 3.4 times.", "Wavevectors q are in the reciprocal axes of the conventional cell.", "The remaining notes are on the crystal's structure and ground state.", "A measured crystal that otherwise matches it is reported with a distortion to a lower symmetry, which the calculated one lacks.", "r²SCAN+U can choose the wrong magnetic order, or give one to a crystal that really has none.", "A U can give moments to a compound with one d electron that really has none, as it does the metal SrVO₃, and VO₂, whose ions really pair."], "caution": "Some of these results are doubtful; see the notes after them.", "structure": {"cell": {"a": 17.633, "b": 5.483, "c": 9.453, "beta": 110.28}, "sites": [["Ba", "8f", 0.1628, 0.0183, 0.3271], ["V", "4e", 0, 0.5655, 0.25], ["P", "8f", 0.1306, 0.4687, 0.5743], ["O", "4e", 0, 0.8626, 0.25], ["O", "8f", 0.0557, 0.4008, 0.4351], ["O", "8f", 0.1037, 0.4867, 0.7149], ["O", "8f", 0.1693, 0.2901, 0.0581], ["O", "8f", 0.1909, 0.2571, 0.6016]], "relaxed_in": "r²SCAN+U (U = 1 eV on V)", "starting_structure": "a measured one from the Crystallography Open Database"}, "values": {"conductivity_W_per_m_K": null}, "ground_state": {"method": "r²SCAN+U", "program": "dft", "energy_above_hull_meV_per_atom": 0, "magnetic_order": "ferromagnetic", "kind_of_order_is_decided_in_this_method": false}, "notes_on_the_results": {"notes": ["The conductivity isn't settled, since at 600 K the calculated widths of its phonons are on average 9.8% of their frequencies, and we trust this perturbation theory only up to 8%. Without four-phonon scattering, whose calculated rates are unsure once they are so high, the mean width would be 5.5%. The fitted force constants give no imaginary phonon.", "The solution itself came to 0.85 W/(m K), as a mean over directions. That and the figures below may be far off, and count as no values. In our tests, crystals that were too anharmonic mostly came out at 0.4 to 0.9 times their measured conductivities, but CuI at 4 times. The force constants were fitted to the forces in 70 randomly displaced supercells, with Born charges found by perturbation theory with PBEsol+U, on the crystal as relaxed in that, with a U of 2.4 eV on V.", "By direction, the solution came to 0.87 W/(m K) along a, 0.60 along b and 1.17 along c, and its principal values are 0.60, 0.76 and 1.18. The lowest lies along b.", "The heat capacity is 2.38 MJ/(m³ K). In displacements as large as classical thermal motion's, the cubic forces are 20% of the harmonic ones. The strongest bonds set that figure, which says little of a loosely held atom. Over all the modes, most of which carry little heat, the phonons' widths are on average 9.8% of their frequencies, and would be 5.5% without four-phonon scattering. Four-phonon collisions make 31% of the scattering of those that carry the heat.", "Half of the heat is carried by phonons below 54 cm⁻¹, and nine tenths below 474, in a spectrum that reaches 1141 and whose widest gap runs from 675 to 930. Half is carried by free paths of over 1.4 nm, in modes that hold 1.2% of the heat capacity. Half is carried by phonons that are faster than 2.2 km/s, and half by those that live longer than 0.77 ps. These medians follow whichever modes still carry the heat, so more scattering can raise them.", "By frequency, in steps of 100 cm⁻¹ from zero, the shares of the heat are 61, 6, 9, 8, 8, 2 and 1%, with 5% above 700. By branch, counted from the lowest at each wavevector, the first 6 carry 18, 17, 10, 8, 1 and 1%, and the other 78 together 45%.", "These are the 8 modes with the largest shares of the heat on this mesh of 210 wavevectors, each with its number of equivalent wavevectors, its frequency, speed and lifetime, and their joint share: branch 4 at q = (1/3, 0, −1/5), ×2, 47 cm⁻¹, 5.3 km/s, 4.9 ps, 5.7%; branch 2 at q = (0, 0, 1/5), ×2, 24 cm⁻¹, 3.0 km/s, 10 ps, 3.9%; branch 1 at q = (0, 1/7, 1/5), ×4, 28 cm⁻¹, 2.2 km/s, 8.1 ps, 3.0%; branch 3 at q = (0, 0, 1/5), ×2, 36 cm⁻¹, 4.6 km/s, 3.4 ps, 2.9%; branch 3 at q = (1/3, 0, 0), ×2, 34 cm⁻¹, 5.0 km/s, 3.0 ps, 2.6%; branch 2 at q = (1/3, 0, 0), ×2, 20 cm⁻¹, 3.0 km/s, 6.9 ps, 2.2%; branch 1 at q = (1/3, 1/7, −1/5), ×4, 32 cm⁻¹, 2.6 km/s, 3.6 ps, 1.8%; branch 2 at q = (1/3, 1/7, 0), ×4, 30 cm⁻¹, 2.7 km/s, 3.0 ps, 1.8%. The modes nearest Γ also stand for the longer waves that the mesh misses, so their shares, and those of the lowest frequencies, depend on the mesh. The four-phonon rates are sampled at random, so the lifetime and share of a mode that is scattered mostly that way can be far off.", "It would be 26% higher without four-phonon scattering, the same with one isotope of each element, and the same by relaxation times. Tunnelling between modes gives 55% of it, or 0.47 W/(m K), which is left out of the shares of the heat above. Our own correction for the longest sound waves, which phono3py's mesh samples poorly, gives 7% of the conductivity. In grains of 100 nm, whose walls scatter every phonon, it is 0.82 W/(m K), or 96% as much. That includes 0.47 W/(m K) of tunnelling, which was calculated again with the walls' scattering added to the modes' widths. Of the heat in those grains, tunnelling aside, half is carried below 68 cm⁻¹ and nine tenths below 479, and the lowest three branches carry 42%. With tunnelling, the conductivity within such a grain is 0.84 W/(m K) along a, 0.58 along b and 1.13 along c. Tunnelling isn't calculated again for the mean values without four-phonon scattering and with one isotope of each element, but is held at 0.47 W/(m K).", "By the fitted force constants, the lowest optical mode at Γ is 41 cm⁻¹, with 72% of its kinetic energy on Ba and 19% on O; and the lowest mode of the waves that double the cell, at the zone-boundary point q = (1, 0, 0), is 36 cm⁻¹, moving the atoms mostly along b, with 49% of its kinetic energy on Ba, 28% on O and 13% on P. Under 40 cm⁻¹ the fit can be off by tens of cm⁻¹, and can hide a weak instability. A mode can be low because its atoms are heavy, so these shares needn't show which atom is held most loosely.", "At 600 K its phonons are strongly damped. Heat then also shifts their frequencies, which is left out, and can change the value by a third or more.", "A separate calculation of its harmonic spectrum, by frozen waves, found no imaginary mode at its own wavevectors.", "The remaining notes are on the crystal's structure and ground state.", "The crystal's relaxation began in space group C2 with 28 atoms in the primitive cell, and ended within 0.03 Å of the higher symmetry of space group C2/c.", "The magnetic order is undecided, since the lowest states are too close to rank with confidence."]}, "run_times": {"this_property": ["Drawing of randomly displaced supercells: 4 s on 4 vCPUs (AMD EPYC).", "r²SCAN+U single point, 74 runs (spin-polarised): from 20 s (84 atoms, 3 k-points) to 74 s (140 atoms, 4 k-points) on 16 vCPUs (AMD EPYC), summing to 52 min.", "PBEsol+U single point, 2 runs (28 atoms, 24 k-points, spin-polarised): 23 to 35 s each on 4 vCPUs (AMD EPYC).", "PBEsol+U single point (28 atoms, 108 k-points, spin-polarised): 34 s on 16 vCPUs (AMD EPYC).", "PBEsol+U search for the lowest filling of the orbitals (28 atoms, 9 k-points, spin-polarised, light settings): 15 s on 4 vCPUs (AMD EPYC).", "PBEsol+U relaxation (28 atoms, 24 k-points, spin-polarised, 7 steps): 20 s on 16 vCPUs (AMD EPYC).", "PBEsol+U single point with band energies, 2 runs (28 atoms, 108 k-points, spin-polarised): 31 s (bands at 25 k-points) and 39 s (bands at 66 k-points) on 16 vCPUs (AMD EPYC).", "PBEsol+U DFPT permittivity and Born charges with their ground state (28 atoms, 36 k-points, further k-points of its own for the field's response, spin-polarised): 68 s on 16 vCPUs (AMD EPYC).", "phono3py and FourPhonon, phonon Boltzmann transport with three-phonon scattering and randomly sampled four-phonon processes, after a fit of force constants to given forces (28 atoms, 210 three-phonon q-points): 7.4 min on 16 vCPUs (AMD EPYC).", "Together these used 17 vCPU-hours."]}}